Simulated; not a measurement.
{"formula": "Au14InAl", "space_group": "Amm2", "property": "orbital make-up of the electronic states", "method": {"name": "r²SCAN, with Löwdin's projections of the states", "program": "our DFT code", "known_error": "In our tests on 61 crystals, our DFT code and VASP agreed within 0.05 eV on a centre and 1 point on a share nine times in ten, but another choice of orbitals often changes a share by 10 to 60% of itself, and typically moves a centre by 0.1 eV, or by 0.3 for an early metal's d and 0.7 for a metal's p."}, "notes": ["Our DFT code projects the states on free atoms' orbitals, made orthogonal by Löwdin's method, and our own script averages over energy, so counts and shares are approximate.", "A shell's centre is the mean energy of the middle 80% of its filled states, over all its element's atoms, and its marks are the means around their 10% and 90% points. Its count includes its share of the bonds, so a formally empty shell has one too.", "Energies are from the Fermi level, and states are counted down to −12 eV, or −17 for In 5s, In 5p and Al 3p. A shell may have gaps between its marks, so its centre is a mean and needn't be a level. Weight in a distant band can pull a mark far out, and the centre too.", "Densities of states are of both spins, and are converged to about 5%, except beside narrow peaks and in dips. Those at the Fermi level are averaged over about 0.1 eV, so beside a steep edge they take in its tail.", "These states are calculated without spin–orbit coupling, which would split Au 5d and In 5p."], "caution": "Some of these results are doubtful; see the notes after them.", "structure": {"cell": {"a": 8.659, "b": 7.469, "c": 8.727}, "sites": [["Au", "2a", 0, 0, 0], ["Au", "2a", 0, 0, 0.4882], ["Au", "4c", 0.2295, 0, 0.2466], ["Au", "4c", 0.2616, 0, 0.7187], ["Au", "4d", 0, 0.2324, 0.743], ["Au", "4e", 0.5, 0.213, 0.2129], ["Au", "8f", 0.2649, 0.2282, 0.979], ["In", "2b", 0.5, 0, 0.4846], ["Al", "2b", 0.5, 0, 0.9346]], "relaxed_in": "r²SCAN", "starting_structure": "a calculated one from the Alexandria database"}, "values": {"filled_shells": {"Au 5d": {"electrons_per_atom": 9.7, "centre_eV": -4.55, "lower_mark_eV": -6.5, "upper_mark_eV": -2.6}, "In 5s": {"electrons_per_atom": 1.3, "centre_eV": -6.58, "lower_mark_eV": -9.6, "upper_mark_eV": -1.2}, "In 5p": {"electrons_per_atom": 2.5, "centre_eV": -4.53, "lower_mark_eV": -8.0, "upper_mark_eV": -0.6}, "Al 3p": {"electrons_per_atom": 2.4, "centre_eV": -4.64, "lower_mark_eV": -7.9, "upper_mark_eV": -0.6}}, "states_at_the_fermi_level_per_eV_per_atom": 0.29, "mean_states_per_eV_per_atom_in_ranges_from_the_fermi_level": {"−1.5 to 0 eV": 0.29, "−0.3 to 0 eV": 0.29, "0 to 0.3 eV": 0.29, "0 to 1.5 eV": 0.27}, "shares_at_the_fermi_level_percent": {"Au 5d": 27, "Al 3p": 9, "In 5p": 9, "In 5s": 2, "the rest": 53}, "states_at_the_fermi_level_per_eV_per_atom_of_its_element": {"Au 5d": 0.09, "In 5s": 0.11, "In 5p": 0.4, "Al 3p": 0.4}}, "ground_state": {"method": "r²SCAN", "program": "our DFT code", "energy_above_hull_meV_per_atom": 31, "magnetic_order": "none"}, "notes_on_the_results": {"notes": ["Within 1.5 eV of the Fermi level the density of states, per eV and atom and averaged over about 0.1 eV, is highest (0.33) at −1.35 eV. Within 1.5 eV of the Fermi level it is lowest (0.25) at +1.25 eV.", "The rest of the states lies in shells that aren't named, such as most elements' outer s, or in no orbital, as between the atoms. At the Fermi level it is so large that the named shells are a poor description. Most metals' empty p shells aren't projected on, so their neighbours' counts and shares take in part of that weight.", "The remaining notes are on the crystal's structure and ground state.", "The crystal's relaxation moved far from the starting structure.", "Started from a learned potential's guess instead, DFT relaxes the crystal into another form, with space group P4/mmm and 17.56 Å³ per atom, which is 5 meV per atom lower, and which the energy above the hull doesn't count."]}, "run_times": {"this_property": ["Our DFT code, r²SCAN single point with density of states (16 atoms, 144 k-points, 1,152-point k-mesh for the density of states): 2.3 min on 16 vCPUs (Intel Xeon)."]}}